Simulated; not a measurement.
{"formula": "Ca2BiSb2", "space_group": "P4/mbm", "property": "Mössbauer parameters", "of": {"nucleus": "121Sb"}, "method": {"name": "r²SCAN+rVV10", "program": "dft", "known_error": "In our tests its isomer shifts missed 16 measured ones by 0.5 mm/s on average, and its quadrupole couplings missed 83 measured ones of various elements, three of them Sb's, by 10% in the median."}, "notes": ["The parameters are for atoms at rest. Velocities are for the γ ray of 37.13 keV. The coupling is eQVzz, for the ground level's tabulated quadrupole moment Q of −543 mb (Stone, IAEA, INDC(NDS)-0833, 2021).", "The isomer shift is against InSb, from the density at the nucleus by a straight line that is fitted to the measured shifts of 16 sites. In our tests that line put InSb itself at +0.47 mm/s, and not at zero. How well it ranks similar crystals hasn't been tested.", "Spin–orbit coupling is left out, which can move the gradients at and beside Bi and Sb. In our tests it moved some heavy elements' by next to nothing, and Bi's in Bi₂Se₃ by over half."], "caution": "The crystal's structure or ground state is in some doubt; see the notes after the results.", "structure": {"cell": {"a": 8.425, "c": 4.245}, "sites": [["Ca", "4g", 0.1486, 0.6486, 0], ["Bi", "2b", 0, 0, 0.5], ["Sb", "4h", 0.3448, 0.8448, 0.5]], "relaxed_in": "r²SCAN+rVV10", "starting_structure": "a calculated one from the Alexandria database"}, "values": {"sites": {"Sb": {"isomer_shift_mm_per_s": -0.05, "quadrupole_coupling_mm_per_s": -9.54, "Vzz_1e21_V_per_m2": 21.8, "asymmetry": 0.21, "Vzz_axis": "at right angles to c"}}}, "ground_state": {"method": "r²SCAN+rVV10", "program": "dft", "energy_above_hull_meV_per_atom": 82, "magnetic_order": "none"}, "notes_on_the_results": {"notes": ["By Löwdin's projections, Sb's valence shell holds 1.64 s and 3.88 p electrons, of which the p orbital along the axis of Vzz holds 1.13 electrons, and the two across it 1.38 each on average. These counts move charge from anions to cations, so they compare only between sites with like neighbours, and to about 0.03 electron. In our tests such counts followed large changes of a gradient, but not always those of about 10%. In a few test crystals an s electron was worth about −19 mm/s of shift, and a p electron +1.", "The remaining notes are on the crystal's structure and ground state.", "Another structure of this formula, one built by analogy with a form of Ba₂BiSb₂, in space group Immm, lies 39 meV per atom below the crystal."]}, "run_times": {"this_property": ["r²SCAN+rVV10 single point with electric field gradients, 2 runs (10 atoms): 13 s (1,274 k-points) and 34 s (648 k-points) on 16 vCPUs.", "r²SCAN+rVV10 single point (10 atoms, 300 k-points): 49 s on 4 vCPUs (Intel Xeon).", "Together these used 16 vCPU-minutes."]}}